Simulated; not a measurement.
{"material": "amorphous SiO₂/largely crystalline HfO₂ with an oxide layer of 75% Ag and 25% Be", "family": "dipole layers between amorphous silica and largely crystalline hafnia", "design": {"dopant": "Be", "codopant": "Ag", "share": 75}, "added_cations_1e14_per_cm2": {"Ag": 5.44, "Be": 1.81}, "method": "Learned potentials made this structure. NEP89 quenched the two films, and PET-MAD relaxed them, and then, with every mass set to 25 u, melted the middle of the stack at 5000 K, held it at 3200 K for 4.5 ps, cooled it to 1400 K in 9 ps and then to 100 K, and relaxed it. r²SCAN at 500 eV (PAW, Γ point, dipole correction) then relaxed it for up to 12 steps, towards 0.12 eV/Å. Atoms tagged 0 stayed where the potentials put them, and those tagged 2 moved as one body. The undoped stacks' and crystalline oxides' values were calculated beforehand in the DFT code, with the same PAW files. A threshold shift is the vacuum step of a blank, which is the same stack with a layer of HfO₂, less this stack's.", "check_against_measurements": "This method missed its check: for six elements, differences between mean shifts were 0.32 V off, where 0.25 was allowed and predicting no change gives 0.44. That supports a large change's direction, and not its size. The other quantities are unchecked. No measured shift was compared for Ag. No measured shift was compared for Be.", "limits": "There is no silicon channel, gate metal or fixed charge, and the layer was put at the interface by hand. The potentials have no explicit long-range electrostatics. PET-MAD's energies favour large dipoles more than r²SCAN's do, so it probably exaggerates differences between layers. The slab's free faces can set its gap. The melt's height is fixed by an assumed volume for each oxide, which the added thickness mostly repeats.", "note": "This is one small glass. Its step scatters from glass to glass by 0.6 to 1.2 V, depending on the layer, so only the mean of many is a prediction. A state's shares are as the DFT code divides it among the atoms, and another division would give other shares.", "zero_of_the_shifts": "The blank only adds HfO₂ to HfO₂, which should shift nothing, yet its vacuum step lies 0.26 ± 0.05 V from that of the stack with no layer, for an unknown cause. So the zero of these shifts is unsure by about that much, and those from the blank were mostly more negative than the measured ones.", "threshold_shift_of_all_cells_V": {"mean": -0.872, "standard_error": 0.078, "cells": 122, "mean_from_the_stack_with_no_layer": -0.612}, "r2SCAN": {"vacuum_step_hafnia_less_silica_eV": -0.688, "slab_gap_eV": 1.983, "highest_filled_state_shares": {"O": 0.4, "Si": 0.01, "Hf": 0.02, "Be": 0.0, "Ag": 0.57}, "lowest_empty_state_shares": {"O": 0.37, "Si": 0.04, "Hf": 0.02, "Be": 0.01, "Ag": 0.57}, "threshold_shift_V": -0.589, "largest_force_left_eV_per_angstrom": 0.075, "dopants": {"Ag": {"effective_coordination_number": 2.21, "oxygen_bond_angstrom": 2.214, "share_of_its_oxygens_on_Si": 0.56, "share_of_its_oxygens_on_Hf": 0.56}, "Be": {"effective_coordination_number": 2.74, "oxygen_bond_angstrom": 1.541, "share_of_its_oxygens_on_Si": 0.6, "share_of_its_oxygens_on_Hf": 0.4}}, "Si_O_Si_bridges": 44, "oxygens_on_one_Si": 8, "O_O_bonds": 0}, "structure_from_the_learned_potentials": {"cell_angstrom": [10.5, 10.5, 28.0], "elements": "O O O O O O Si O Si Si Si O O O O O Si Si Si O O O O O O Si Si Si O O O Si O O O O Si O O O O Si O O O O Si Si O O Si Si O O Si O O O O O Si Si Si Si O O O Si O O O Si O O Hf O O Hf Hf Hf O O O Hf O O O O Hf O O O Hf O O Hf O O O O Hf O Hf O O Hf O O O O O O Hf Hf Hf O Hf Hf O O O Hf Hf O Hf O O O Hf O Hf O O O O O O O O Hf Hf O O Hf O O Be Ag Ag Ag O O Ag Ag Be Ag O", "tags": "0100011001001011101011011001110111101000011011110111000011000001101010102222111211211221221221212221112212222111221111111222111212112121212222111111111111111", "positions_angstrom": [[2.609, 7.785, 8.044], [7.238, 2.884, 10.782], [5.663, 5.964, 8.261], [4.306, 8.141, 6.096], [8.296, 1.01, 5.933], [0.45, 1.881, 16.112], [9.51, 0.413, 12.142], [8.242, 5.737, 7.256], [5.286, 4.387, 8.195], [8.809, 3.088, 10.844], [10.488, 8.053, 6.21], [6.395, 3.799, 7.186], [3.016, 0.967, 12.087], [2.153, 3.563, 5.476], [5.153, 3.852, 9.676], [1.315, 9.723, 9.225], [1.615, 5.848, 10.919], [8.825, 5.439, 5.77], [1.28, 8.145, 8.849], [3.838, 4.085, 7.533], [4.7, 1.111, 9.972], [3.102, 5.893, 11.414], [0.274, 1.742, 5.766], [6.811, 10.07, 9.97], [8.088, 10.163, 12.271], [6.728, 1.001, 6.263], [0.624, 3.317, 6.01], [9.533, 5.582, 12.361], [7.617, 6.809, 9.643], [9.986, 0.354, 10.601], [6.477, 1.127, 7.891], [5.693, 0.275, 9.019], [8.866, 6.758, 17.647], [6.397, 8.108, 11.653], [0.59, 5.91, 12.23], [6.797, 8.0, 7.28], [0.66, 3.312, 9.105], [1.538, 8.068, 5.692], [9.853, 0.628, 7.961], [2.889, 5.972, 6.021], [6.051, 10.086, 5.839], [6.696, 9.722, 11.551], [1.349, 1.843, 9.29], [4.785, 4.361, 5.116], [5.017, 2.81, 12.031], [1.227, 4.529, 9.999], [4.49, 1.257, 11.612], [0.358, 0.538, 9.244], [9.567, 6.902, 5.472], [9.617, 2.867, 9.5], [9.555, 2.682, 16.115], [7.161, 6.737, 11.212], [9.976, 4.324, 5.44], [4.895, 9.647, 8.161], [7.15, 6.618, 8.073], [6.222, 2.207, 5.279], [5.532, 0.114, 12.222], [1.177, 7.263, 10.185], [7.487, 4.775, 5.007], [0.604, 3.731, 7.565], [3.409, 4.463, 5.999], [5.507, 8.925, 6.842], [6.265, 3.812, 5.565], [5.899, 3.788, 11.08], [6.34, 5.317, 11.555], [0.049, 7.833, 7.862], [0.016, 10.334, 13.227], [2.859, 7.511, 6.461], [9.285, 2.19, 12.215], [9.984, 9.557, 5.861], [8.71, 2.456, 14.794], [9.77, 0.587, 6.354], [8.894, 3.557, 20.979], [1.901, 8.808, 20.986], [7.144, 10.222, 21.464], [3.644, 1.162, 22.993], [0.265, 7.455, 18.966], [3.837, 0.64, 17.328], [1.851, 3.461, 18.919], [5.396, 2.309, 22.567], [3.636, 5.479, 15.45], [7.563, 5.743, 15.596], [3.65, 8.853, 22.944], [0.086, 0.516, 17.671], [1.855, 4.67, 17.36], [1.898, 6.086, 21.176], [7.147, 6.412, 22.988], [8.889, 9.821, 17.412], [7.146, 4.972, 21.463], [1.897, 3.558, 20.982], [7.316, 4.686, 19.137], [5.399, 3.555, 20.98], [3.646, 10.221, 21.468], [3.623, 7.379, 19.076], [8.896, 8.806, 20.982], [6.953, 6.031, 17.506], [0.148, 6.412, 22.991], [5.395, 0.834, 21.179], [7.147, 1.163, 22.989], [9.123, 4.61, 11.157], [0.294, 6.089, 17.345], [10.255, 6.486, 15.404], [8.895, 2.309, 22.564], [3.648, 3.604, 22.938], [1.994, 7.257, 17.162], [1.898, 7.557, 22.568], [1.897, 0.836, 21.178], [0.146, 1.164, 22.991], [3.648, 6.41, 22.989], [3.418, 2.2, 18.596], [7.039, 7.454, 19.083], [3.626, 4.664, 19.314], [0.146, 10.223, 21.467], [3.647, 4.972, 21.462], [8.901, 8.376, 18.906], [8.727, 1.863, 17.304], [5.355, 3.254, 18.826], [3.621, 5.942, 17.461], [5.375, 4.626, 17.426], [3.405, 1.23, 15.55], [5.566, 1.863, 17.335], [5.397, 7.558, 22.564], [1.896, 2.309, 22.566], [0.146, 8.854, 22.942], [5.317, 8.52, 18.85], [3.688, 9.947, 19.268], [0.245, 2.138, 18.889], [8.896, 0.833, 21.176], [1.976, 8.586, 18.823], [5.395, 8.806, 20.98], [7.113, 0.634, 17.835], [7.124, 9.93, 19.385], [5.397, 6.084, 21.174], [9.546, 4.138, 16.876], [7.144, 8.855, 22.939], [7.181, 2.156, 19.223], [7.146, 3.606, 22.94], [5.502, 9.876, 17.305], [0.144, 3.605, 22.938], [0.146, 4.973, 21.464], [8.897, 7.558, 22.567], [8.897, 6.085, 21.176], [1.872, 10.124, 17.377], [8.916, 3.362, 18.909], [0.052, 4.704, 19.307], [0.148, 9.917, 19.377], [9.051, 3.142, 13.56], [10.441, 8.397, 14.371], [3.237, 5.754, 13.464], [2.258, 9.428, 11.795], [9.216, 4.7, 13.695], [8.493, 6.807, 12.189], [1.82, 0.639, 14.253], [3.504, 3.328, 15.296], [8.984, 5.653, 15.087], [5.703, 5.397, 14.591], [5.31, 7.176, 17.213]]}, "structure_after_r2SCAN": {"cell_angstrom": [10.5, 10.5, 28.0], "elements": "O O O O O O Si O Si Si Si O O O O O Si Si Si O O O O O O Si Si Si O O O Si O O O O Si O O O O Si O O O O Si Si O O Si Si O O Si O O O O O Si Si Si Si O O O Si O O O Si O O Hf O O Hf Hf Hf O O O Hf O O O O Hf O O O Hf O O Hf O O O O Hf O Hf O O Hf O O O O O O Hf Hf Hf O Hf Hf O O O Hf Hf O Hf O O O Hf O Hf O O O O O O O O Hf Hf O O Hf O O Be Ag Ag Ag O O Ag Ag Be Ag O", "tags": "0100011001001011101011011001110111101000011011110111000011000001101010102222111211211221221221212221112212222111221111111222111212112121212222111111111111111", "positions_angstrom": [[2.609, 7.785, 8.044], [7.249, 2.862, 10.774], [5.663, 5.964, 8.261], [4.306, 8.141, 6.096], [8.296, 1.01, 5.933], [0.602, 1.593, 16.186], [9.512, 0.386, 12.147], [8.242, 5.737, 7.256], [5.286, 4.387, 8.195], [8.819, 3.06, 10.842], [10.488, 8.053, 6.21], [6.395, 3.799, 7.186], [3.005, 1.045, 12.093], [2.153, 3.563, 5.476], [5.18, 3.832, 9.665], [1.296, 9.692, 9.245], [1.64, 5.796, 10.947], [8.825, 5.439, 5.77], [1.281, 8.113, 8.864], [3.838, 4.085, 7.533], [4.693, 1.11, 9.967], [3.117, 5.763, 11.462], [0.274, 1.742, 5.766], [6.808, 10.067, 9.97], [8.072, 10.177, 12.276], [6.728, 1.001, 6.263], [0.624, 3.317, 6.01], [9.539, 5.544, 12.355], [7.628, 6.806, 9.638], [9.972, 0.327, 10.597], [6.477, 1.127, 7.891], [5.692, 0.274, 9.023], [8.983, 6.466, 17.714], [6.416, 8.102, 11.652], [0.588, 5.895, 12.224], [6.797, 8.0, 7.28], [0.66, 3.291, 9.106], [1.538, 8.068, 5.692], [9.853, 0.628, 7.961], [2.889, 5.972, 6.021], [6.051, 10.086, 5.839], [6.688, 9.719, 11.552], [1.345, 1.816, 9.282], [4.785, 4.361, 5.116], [5.041, 2.803, 12.028], [1.228, 4.496, 10.006], [4.486, 1.267, 11.611], [0.348, 0.517, 9.248], [9.567, 6.902, 5.472], [9.614, 2.848, 9.487], [9.72, 2.425, 16.164], [7.172, 6.727, 11.211], [9.976, 4.324, 5.44], [4.895, 9.647, 8.161], [7.15, 6.618, 8.073], [6.222, 2.207, 5.279], [5.506, 0.101, 12.205], [1.233, 7.21, 10.183], [7.487, 4.775, 5.007], [0.604, 3.731, 7.565], [3.409, 4.463, 5.999], [5.507, 8.925, 6.842], [6.265, 3.812, 5.565], [5.917, 3.778, 11.075], [6.358, 5.307, 11.531], [0.049, 7.833, 7.862], [0.018, 10.249, 13.2], [2.859, 7.511, 6.461], [9.312, 2.16, 12.205], [9.984, 9.557, 5.861], [8.954, 2.311, 14.784], [9.77, 0.587, 6.354], [9.023, 3.225, 21.032], [2.03, 8.476, 21.039], [7.274, 9.89, 21.518], [3.774, 0.83, 23.046], [0.39, 7.147, 19.021], [3.963, 0.335, 17.371], [1.971, 3.16, 18.974], [5.525, 1.977, 22.62], [3.726, 5.149, 15.498], [7.668, 5.49, 15.649], [3.779, 8.521, 22.997], [0.208, 0.21, 17.724], [1.97, 4.377, 17.421], [2.027, 5.754, 21.23], [7.276, 6.081, 23.042], [9.02, 9.522, 17.455], [7.275, 4.64, 21.516], [2.026, 3.226, 21.035], [7.432, 4.36, 19.186], [5.528, 3.223, 21.033], [3.775, 9.889, 21.521], [3.744, 7.066, 19.128], [9.025, 8.474, 21.036], [7.072, 5.733, 17.576], [0.277, 6.08, 23.044], [5.524, 0.503, 21.232], [7.276, 0.831, 23.042], [9.131, 4.585, 11.144], [0.409, 5.807, 17.396], [10.35, 6.297, 15.465], [9.024, 1.978, 22.617], [3.777, 3.272, 22.991], [2.117, 6.967, 17.209], [2.028, 7.225, 22.622], [2.026, 0.504, 21.231], [0.275, 0.832, 23.044], [3.777, 6.079, 23.042], [3.521, 1.895, 18.622], [7.153, 7.135, 19.148], [3.754, 4.344, 19.362], [0.276, 9.891, 21.52], [3.776, 4.64, 21.516], [9.018, 8.076, 18.962], [8.839, 1.583, 17.295], [5.482, 2.951, 18.869], [3.734, 5.635, 17.502], [5.499, 4.318, 17.469], [3.526, 0.888, 15.579], [5.686, 1.56, 17.397], [5.526, 7.226, 22.618], [2.026, 1.977, 22.62], [0.275, 8.522, 22.995], [5.44, 8.21, 18.897], [3.814, 9.636, 19.315], [0.356, 1.828, 18.943], [9.026, 0.501, 21.229], [2.099, 8.277, 18.87], [5.524, 8.474, 21.033], [7.242, 0.329, 17.88], [7.265, 9.61, 19.429], [5.526, 5.752, 21.227], [9.703, 3.86, 16.959], [7.273, 8.523, 22.992], [7.326, 1.829, 19.27], [7.276, 3.274, 22.994], [5.631, 9.574, 17.361], [0.273, 3.273, 22.991], [0.275, 4.641, 21.517], [9.026, 7.226, 22.621], [9.026, 5.753, 21.23], [1.991, 9.831, 17.435], [9.048, 3.048, 18.962], [0.179, 4.387, 19.374], [0.265, 9.606, 19.423], [9.161, 3.077, 13.574], [10.522, 8.262, 14.461], [3.344, 5.476, 13.498], [2.116, 9.582, 11.781], [9.253, 4.634, 13.679], [8.5, 6.77, 12.194], [1.861, 0.421, 14.309], [3.619, 2.994, 15.339], [9.074, 5.504, 15.105], [5.802, 5.078, 14.682], [5.43, 6.874, 17.263]]}, "run_times": ["melt and quench of 2 cells with the learned potential PET-MAD, 64 runs (157 atoms): 2,013 to 5,368 s each on 4 vCPUs (AMD EPYC, Intel Xeon).", "r²SCAN relaxation, 124 runs (157 atoms): 107 to 749 s each on 16 vCPUs (AMD EPYC, Intel Xeon).", "HSE06 single point, 4 runs (157 atoms): 592 to 692 s each on 16 vCPUs (AMD EPYC)."]}